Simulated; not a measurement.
{"formula": "Ba(BF4)2", "space_group": "C2/m", "property": "lattice thermal conductivity", "of": {"temperature_K": 300}, "method": {"name": "the phonons' Boltzmann equation by relaxation times, with three-phonon and isotope scattering, and wave-like tunnelling between branches, on forces from r²SCAN", "program": "The DFT code and phono3py 4.13, with our own scripts for the force constants", "known_error": "In our tests near 300 K, some in PBEsol, crystals that were too anharmonic for this method or had imaginary modes came out at 0.3 to 4 times the measured value."}, "notes": ["An element's sites are numbered in the order in which the structure lists them.", "Wavevectors q are in the reciprocal axes of the conventional cell.", "The remaining notes are on the crystal's structure and ground state.", "The gap of a halide in r²SCAN is typically 25 to 35% too narrow, by our tests."], "caution": "Some of these results are doubtful; see the notes after them.", "values": {"conductivity_W_per_m_K": null}, "structure": {"cell": {"a": 12.531, "b": 5.024, "c": 4.746, "beta": 111.95}, "sites": [["Ba", "2a", 0, 0, 0], ["B", "4i", 0.3481, 0, 0.2873], ["F", "4i", 0.2293, 0, 0.1421], ["F", "4i", 0.4004, 0, 0.0686], ["F", "8j", 0.1153, 0.2711, 0.5345]], "relaxed_in": "r²SCAN", "starting_structure": "a measured one from the Crystallography Open Database"}, "ground_state": {"method": "r²SCAN", "program": "dft", "energy_above_hull_meV_per_atom": 0, "magnetic_order": "none"}, "notes_on_the_results": {"notes": ["The conductivity isn't settled, since the fitted force constants give imaginary phonons, among them one of 5i cm⁻¹ at q = (1/3, 0, −1/12) (in the Brillouin zone of C2/m), moving the atoms mostly along b, with 52% of its kinetic energy on F (28% on F3 and 13% on F1) and 41% on Ba, which may be the fit's error or a real instability.", "With the imaginary modes simply left out, phono3py gives 1.5 W/(m K) at 300 K, as a mean over directions, with principal values from 0.93 to 2.0. That is by relaxation times and tunnelling, and without four-phonon scattering. It may be far off, and counts as no value. In our test in DFT, five real crystals with modes of up to 110i cm⁻¹ came out at 0.3 to 1.9 times their measured conductivities.", "A separate calculation of its harmonic spectrum, by frozen waves, found no imaginary mode at its own wavevectors."]}, "run_times": {"this_property": ["Drawing of randomly displaced supercells: 2 s on 4 vCPUs (AMD EPYC).", "r²SCAN single point, 102 runs: from 9 s (33 atoms, 2×2×2 k-mesh) to 20 s (55 atoms, 6 k-points) on 4 vCPUs (AMD EPYC), summing to 24 min.", "r²SCAN single point, 30 runs: from 5 s to 13 s (both of those: 55 atoms, 2×2×2 k-mesh) on 16 vCPUs, summing to 4.5 min.", "r²SCAN DFPT permittivity and Born charges with their ground state (11 atoms, 64 k-points, further k-points of its own for the field's response): 7 s on 16 vCPUs (AMD EPYC).", "phono3py, harmonic phonons, after a fit of force constants to given forces (11 atoms, 594 q-points): 60 s on 16 vCPUs (AMD EPYC).", "phono3py, phonon Boltzmann transport by relaxation times with three-phonon scattering, after a fit of force constants to given forces (11 atoms, 594 q-points): 2.5 min on 16 vCPUs (AMD EPYC).", "Together these used 3.8 vCPU-hours."]}}